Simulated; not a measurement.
{"formula": "Mn2AlO4", "space_group": "Pnma", "property": "magnetic ordering temperature, exchange couplings and magnons", "method": {"name": "r²SCAN+U (U = 1.7 eV on Mn) fit to collinear orders' energies, with a classical Monte Carlo", "program": "The DFT code and UppASD 6.0.2", "known_error": "On oxides and fluorides with a U it was mostly too low, and came within a quarter of the measured ordering temperature for 7 of 9 in our first test but only 1 of 11 in a second, where it gave 0.1 to 2 times the measured one, and it was far too high for a ferromagnetic iodide."}, "notes": ["The couplings are from the energies of collinear orders, with the relaxed crystal held. 25 runs were made, in cells of up to 56 atoms. The k-meshes have 32 to 72 points.", "The magnons are from linear spin-wave theory without anisotropy.", "The Curie–Weiss temperature is much rougher than an ordering temperature, and can have the wrong sign where couplings compete.", "A coupling's neighbours are the number of such pairs that an atom of its first site has, on average.", "With a U the couplings and magnons may still be too strong. Classical spins order too low, which can hide that in the temperature.", "An element's sites are numbered as they come in the structure.", "The remaining notes are on the crystal's structure and ground state.", "In our tests on oxides, the gap in r²SCAN with a U missed measured ones by 0.5 eV on average, and was about as often too wide as too narrow.", "r²SCAN+U can choose the wrong magnetic order, or give one to a crystal that really has none."], "structure": {"cell": {"a": 10.249, "b": 6.226, "c": 4.915}, "sites": [["Mn", "4a", 0, 0, 0], ["Mn", "4c", 0.2213, 0.25, 0.4653], ["Al", "4c", 0.4106, 0.25, 0.9195], ["O", "4c", 0.0651, 0.25, 0.7572], ["O", "4c", 0.407, 0.25, 0.268], ["O", "8d", 0.1491, 0.5204, 0.2448]], "relaxed_in": "r²SCAN+U (U = 1.7 eV on Mn)", "starting_structure": "a calculated one from the Materials Project"}, "values": {"neel_temperature_K": 87, "mean_field_temperature_K": 149, "curie_weiss_temperature_K": 107, "model_keeps_the_order": true, "magnon_bandwidth_meV": 35, "fastest_magnon_speed_km_per_s": 1.1, "slowest_magnon_speed_km_per_s": 0.41, "mean_spins_with_what_they_induce_μB": {"Mn1": 4.0, "Mn2": 5.0}, "chief_couplings": [{"pair": "Mn1–Mn1", "distance_Å": 3.11, "neighbours": 2, "spins": "parallel", "J_meV": 12.1}, {"pair": "Mn1–Mn1", "distance_Å": 4.92, "neighbours": 2, "spins": "parallel", "J_meV": -0.7}, {"pair": "Mn1–Mn1", "distance_Å": 5.82, "neighbours": 4, "spins": "parallel", "J_meV": 0.41}, {"pair": "Mn1–Mn2", "distance_Å": 3.26, "neighbours": 2, "spins": "opposed", "J_meV": 1.6}, {"pair": "Mn1–Mn2", "distance_Å": 3.58, "neighbours": 2, "spins": "parallel", "J_meV": 6.2}, {"pair": "Mn1–Mn2", "distance_Å": 3.8, "neighbours": 2, "spins": "parallel", "J_meV": 5.6}, {"pair": "Mn1–Mn2", "distance_Å": 5.75, "neighbours": 2, "spins": "opposed", "J_meV": 0.5}, {"pair": "Mn1–Mn2", "distance_Å": 5.82, "neighbours": 2, "spins": "parallel", "J_meV": -0.24}, {"pair": "Mn2–Mn2", "distance_Å": 4.01, "neighbours": 4, "spins": "opposed", "J_meV": -3.0}, {"pair": "Mn2–Mn2", "distance_Å": 4.92, "neighbours": 2, "spins": "parallel", "J_meV": -0.7}, {"pair": "Mn2–Mn2", "distance_Å": 5.51, "neighbours": 2, "spins": "parallel", "J_meV": 0.45}, {"pair": "Mn2–Mn2", "distance_Å": 5.54, "neighbours": 2, "spins": "opposed", "J_meV": -0.8}]}, "ground_state": {"method": "r²SCAN+U", "program": "dft", "energy_above_hull_meV_per_atom": 95, "magnetic_order": "antiferromagnetic"}, "notes_on_the_results": {"notes": ["They are fitted to E = −Σ J e·e over pairs of unit vectors, so a positive J favours parallel spins. There are 16 couplings, out to 5.8 Å, which take in those of longer bonds. Of the couplings, 4 are too small to tell from none, and taken as none. The fit misses the energies by 0.19 meV per spin, where those energies span 30 meV per spin.", "All of one atom's couplings add up to: Mn1 +43.2, Mn2 +31.9 meV. In such a sum each counts as positive where it favours this order. In the model, parallel spins lie 2.6 meV per spin above this order, with the structure held.", "In the model this order is stable against every small turn, so no spiral, canting or other order lies lower.", "With the same couplings, quantum spins that all had one S would have mean-field and Curie–Weiss temperatures (S + 1)/S times as large as these classical ones. But the model's moments differ in size, and if the real spins do too, no such factor holds.", "The remaining notes are on the crystal's structure and ground state.", "Another structure of this formula, one built by analogy in space group Imma, lies 74 meV per atom below the crystal."]}, "run_times": {"this_property": ["r²SCAN+U single point, 25 runs (spin-polarised): from 12 s (28 atoms, 72 k-points) to 66 s (56 atoms, 45 k-points) on 16 vCPUs, summing to 13 min.", "UppASD, classical Heisenberg Monte Carlo temperature scan with the model's ground state and spin waves (8 spins and 76 couplings per cell, supercells of some thousands of spins): 37 s on 16 vCPUs (AMD EPYC).", "Together these used 3.7 vCPU-hours."]}}